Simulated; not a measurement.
{"formula": "Ta3VSe6", "space_group": "P6_322", "property": "orbital make-up of the electronic states", "method": {"name": "r²SCAN, with Löwdin's projections of the states", "program": "our DFT code", "known_error": "In our tests on 61 crystals, our DFT code and VASP agreed within 0.05 eV on a centre and 1 point on a share nine times in ten, but another choice of orbitals often changes a share by 10 to 60% of itself, and typically moves a centre by 0.1 eV, or by 0.3 for an early metal's d and 0.7 for a metal's p."}, "notes": ["Our DFT code projects the states on free atoms' orbitals, made orthogonal by Löwdin's method, and our own script averages over energy, so counts and shares are approximate.", "A shell's centre is the mean energy of the middle 80% of its filled states, over all its element's atoms, and its marks are the means around their 10% and 90% points. Its count includes its share of the bonds, so a formally empty shell has one too.", "Energies are from the Fermi level, and states are counted down to −17 eV. A shell may have gaps between its marks, so its centre is a mean and needn't be a level. Weight in a distant band can pull a mark far out, and the centre too.", "Densities of states are of both spins, and are converged to about 5%, except beside narrow peaks and in dips. Those at the Fermi level are averaged over about 0.1 eV, so beside a steep edge they take in its tail.", "The rest of the states lies in shells that aren't named, such as most elements' outer s, or in no orbital, as between the atoms. Most metals' empty p shells aren't projected on, so their neighbours' counts and shares take in part of that weight.", "These states are calculated without spin–orbit coupling, which would split Se 4p and Ta 5d.", "The remaining notes are on the crystal's structure and ground state.", "r²SCAN can give a metal moments that are too large, or that the real one lacks, and can choose the wrong order."], "caution": "The crystal's structure or ground state is in some doubt; see the notes after the results.", "structure": {"cell": {"a": 6.019, "c": 12.865}, "sites": [["Ta", "2a", 0, 0, 0], ["Ta", "4f", "1/3", "2/3", 0.0002], ["V", "2c", "1/3", "2/3", 0.25], ["Se", "12i", 0.0032, 0.3329, 0.8712]], "relaxed_in": "r²SCAN", "starting_structure": "a calculated one from the Materials Project"}, "values": {"filled_shells": {"Ta 5d": {"electrons_per_atom": 4.1, "centre_eV": -3.18, "lower_mark_eV": null, "upper_mark_eV": -0.7}, "V 3d": {"electrons_per_atom": 3.8, "centre_eV": -2.22, "lower_mark_eV": -5.4, "upper_mark_eV": -0.9}, "Se 4p": {"electrons_per_atom": 4.4, "centre_eV": -4.25, "lower_mark_eV": -6.4, "upper_mark_eV": -2.3}}, "states_at_the_fermi_level_per_eV_per_atom": 0.14, "mean_states_per_eV_per_atom_in_ranges_from_the_fermi_level": {"−1.5 to 0 eV": 0.5, "−0.3 to 0 eV": 0.13, "0 to 0.3 eV": 0.21, "0 to 1.5 eV": 0.31}, "shares_at_the_fermi_level_percent": {"Ta 5d": 43, "V 3d": 33, "Se 4p": 18, "the rest": 6}, "states_at_the_fermi_level_per_eV_per_atom_of_its_element": {"Ta 5d": 0.2, "V 3d": 0.46, "Se 4p": 0.042}}, "ground_state": {"method": "r²SCAN", "program": "our DFT code", "energy_above_hull_meV_per_atom": 0, "magnetic_order": "antiferromagnetic", "kind_of_order_is_decided_in_this_method": false}, "notes_on_the_results": {"notes": ["Part of Ta 5d lies far down, among the s bands, which pull its lower mark down to −8.9 eV, so that isn't given as a value.", "Within 1.5 eV of the Fermi level the density of states, per eV and atom and averaged over about 0.1 eV, is highest (1.04) at −1.30 eV. It stays above half of that from −1.48 to −0.73 eV. Within 1.5 eV of the Fermi level it is lowest (0.041) at +0.60 eV.", "The remaining notes are on the crystal's structure and ground state.", "The magnetic order is undecided, since the lowest states are too close to rank with confidence.", "The ground state's bands, in r²SCAN, touch or overlap only slightly, and that functional can close a real gap.", "Spin–orbit coupling takes the ground state's density of states at the Fermi level from 0.14 to 0.17 per eV per atom."]}, "run_times": {"this_property": ["Our DFT code, r²SCAN single point with density of states (40 atoms, 72 k-points, 385-point k-mesh for the density of states, spin-polarised): 10 min on 16 vCPUs (AMD EPYC)."]}}